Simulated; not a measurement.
{"formula": "ZnAuF6", "space_group": "R-3", "property": "band gap", "method": {"name": "HSE06, without phonons or spin–orbit coupling, but for the values that name the coupling", "program": "dft", "known_error": "We have no test on such magnets, and in our tests on 44 magnetic insulators of 3d metals HSE06 missed the measured gap by 0.7 eV on average."}, "notes": ["Whether the gap is direct is judged in the zone of the magnetic cell, which is twice as large as the crystal's primitive cell and folds its bands.", "That is with the moments along c, and is only an estimate, since a magnet's band edges may be other states in the two methods.", "The remaining notes are on the crystal's structure and ground state.", "r²SCAN can choose the wrong magnetic order, or give one to a crystal that really has none."], "caution": "The crystal's structure or ground state is in some doubt; see the notes after the results.", "structure": {"cell": {"a": 5.042, "c": 14.088}, "sites": [["Zn", "3a", 0, 0, 0], ["Au", "3b", 0, 0, 0.5], ["F", "18f", -0.0009, 0.3504, 0.7495]], "relaxed_in": "r²SCAN", "starting_structure": "a calculated one from the Alexandria database"}, "values": {"band_gap_eV": 2.14, "gap_type": "indirect", "least_direct_gap_eV": 2.39, "band_gap_with_spin_orbit_eV": 2.1, "sizes_of_the_largest_moments_within_atomic_spheres_μB": {"Au": 0.42, "F": 0.19}}, "ground_state": {"method": "r²SCAN", "program": "dft", "energy_above_hull_meV_per_atom": 48, "band_gap_eV": 0.81, "band_gap_with_spin_orbit_eV": 0.77, "magnetic_order": "antiferromagnetic"}, "notes_on_the_results": {"notes": ["The gap with spin–orbit coupling is HSE06's, less the 0.04 eV that the coupling takes from the gap in r²SCAN on this structure.", "The remaining notes are on the crystal's structure and ground state.", "In its magnetic order, a distortion strains the crystal by up to 2.6% and shifts atoms by up to 0.10 Å, which is averaged out in the structure that is given."]}, "run_times": {"this_property": ["HSE06 single point with band energies (16 atoms, 40 k-points, bands at 6 k-points, spin-polarised): 38 s on 16 vCPUs (AMD EPYC)."]}}